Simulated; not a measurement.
{"material": "Im-3m Ta(110) on Fm-3m Pt(111)", "family": "joints between two conductors", "design": {"substrate": "Pt", "film": "Ta", "fit": 1}, "method": "One abrupt interface between two stoichiometric slabs in vacuum, at 0 K, with the film strained to the substrate. Indices are on the axes of each space group's standard setting. Each crystal was relaxed beforehand in r²SCAN+rVV10 in VASP. The learned potential PET-MAD ranked its faces and endings, and with D3 chose the arrangement, and but for magnetic metals and some other magnets set the film's thinning and inner displacements and each slab's far face, which DFT holds as they are. r²SCAN+rVV10 in our DFT code (PAW, 480 eV, dipole correction) relaxed up to 6 Å on each side of the interface, and the same atoms of each slab alone, for up to three pairs of endings. The values are those of the pair with the highest work of separation less the cost of its two cuts, which is the potential's less what the bare slabs gain in DFT.", "check_against_measurements": {"summary": "The works were compared with published values for 30 pairs. The 6 pairs of solid elements, whose values rest on estimated surface energies, were 0.27 J/m² off (root mean square), but the 24 of a metal on a carbide, nitride or boride, mostly measured as liquid drops and then raised by 28% (the median by which the solid metals' calculated surface energies exceed their liquids' measured surface tensions), were 1.3 J/m² too high on average, and their differences hardly beat predicting none (1.15 against 1.26 J/m²). The work functions of 41 faces, nearly all of elements, were 0.31 eV off, and 0.11 eV too low on average. Works between other compounds, and the distance, are unchecked. About a fifth of the library was added after this comparison: most of its magnets, ordered alloys and semimetals, every crystal of over 24 atoms, and those with Pr, Nd or a noble gas.", "properties": {"work of separation": {"bar": "missed, with an error in a change of 1.18 J/m², against a bar of 0.45 and 1.44 for predicting no change", "least_change_taken_as_resolved": "1.45 J/m²"}, "contact potential": {"bar": "missed, with an error in a change of 0.41 eV, against a bar of 0.30 and 0.82 for predicting no change", "least_change_taken_as_resolved": "0.45 eV"}}}, "warnings": ["Nothing tests how far the two crystals would react in time, or whether this interface could be grown. Other faces, endings or oxygen contents can give very different values."], "substrate": {"formula": "Pt", "space_group": "Fm-3m", "lattice_lengths_A": [3.935, 3.935, 3.935], "face": "(111)", "cells_in_the_ending": 1, "outer_planes_before_relaxing": "Pt, Pt at 2.3 Å", "bare_work_function_eV": 5.84}, "film": {"formula": "Ta", "space_group": "Im-3m", "lattice_lengths_A": [3.294, 3.294, 3.294], "face": "(110)", "cells_in_the_ending": 1, "outer_planes_before_relaxing": "Ta, Ta at 2.3 Å", "note": "The lattice lengths are the unstrained crystal's, and the bare levels the strained film's.", "bare_work_function_eV": 4.87}, "fit": "5 cells of Ta(110) on 6 of Pt(111), with [1-13] along [10-1], in 40.2 Å² and 61 atoms; the film is strained by +3.5% and +1.4% in the plane and −2.7% along its normal", "values": {"work_of_separation_J_per_m2": 6.1, "shortest_distance_across_A": 2.48, "contact_potential_eV": -0.97}, "standard_errors": {}, "definitions": {"work_of_separation_J_per_m2": "The energy to part the interface into two relaxed slabs, with the film still strained.", "shortest_distance_across_A": "The shortest distance between an atom of the substrate and one of the film.", "contact_potential_eV": "The film's work function less the substrate's, on the bare faces that join."}, "search": ["the learned potential PET-MAD, with D3's dispersion, relaxed 32 placings, and has a work of separation of 6.02 J/m² for this one"], "other_endings": [], "bonding": "shortest distance across 2.48 Å (Ta–Pt, the film's atom first); contacts within 1.17 times their covalent radii and 0.7 Å of both atoms' shortest: Ta–Pt 32.3 per nm² at 2.48–2.97 Å", "structure": {"cell_A": [[-5.566, 0.0, 0.0], [1.391, -7.23, 0.0], [0.0, 0.0, 35.84]], "symbols": "Pt Pt Pt Pt Pt Pt Pt Pt Pt Pt Pt Pt Pt Pt Pt Pt Pt Pt Pt Pt Pt Pt Pt Pt Pt Pt Pt Pt Pt Pt Pt Pt Pt Pt Pt Pt Ta Ta Ta Ta Ta Ta Ta Ta Ta Ta Ta Ta Ta Ta Ta Ta Ta Ta Ta Ta Ta Ta Ta Ta Ta", "substrate_atoms": 36, "positions_from_the_learned_potential_A": [[-1.39, -4.01, 6.58], [-2.78, -3.21, 8.87], [-0.0, -4.82, 11.12], [-1.38, -4.01, 13.36], [-2.77, -3.18, 15.64], [-2.77, -4.79, 17.84], [-2.78, -1.6, 6.58], [-4.17, -0.8, 8.87], [-1.39, -2.41, 11.12], [-2.78, -1.6, 13.38], [-4.18, -0.8, 15.7], [-4.09, -2.38, 18.14], [-4.17, -4.01, 6.58], [0.0, -3.21, 8.87], [-2.78, -4.82, 11.12], [-4.17, -4.01, 13.36], [0.03, -3.2, 15.65], [0.0, -4.8, 18.05], [0.0, -1.6, 6.58], [-1.39, -0.8, 8.87], [-4.17, -2.41, 11.12], [0.01, -1.6, 13.37], [-1.39, -0.81, 15.68], [-1.27, -2.42, 18.0], [0.0, -6.42, 6.58], [-1.39, -5.62, 8.87], [1.39, -7.23, 11.12], [0.0, -6.43, 13.37], [-1.38, -5.64, 15.64], [-1.48, -7.22, 18.15], [-2.78, -6.42, 6.58], [-4.17, -5.62, 8.87], [-2.78, 0.0, 11.12], [-2.78, -6.43, 13.37], [-4.18, -5.62, 15.62], [1.28, -7.16, 18.0], [-2.24, -1.93, 29.26], [-3.77, -2.65, 27.13], [-2.24, -1.93, 24.82], [-3.79, -2.66, 22.55], [-2.31, -1.97, 20.29], [-2.8, -4.83, 29.26], [-4.33, -5.54, 27.13], [-2.8, -4.82, 24.82], [-4.33, -5.55, 22.53], [-2.81, -4.83, 20.3], [0.26, -3.38, 29.26], [-1.27, -4.1, 27.13], [0.26, -3.38, 24.82], [-1.26, -4.09, 22.52], [0.22, -3.34, 20.28], [-4.75, -0.49, 29.26], [-0.71, -1.21, 27.13], [-4.74, -0.48, 24.82], [-0.71, -1.2, 22.5], [-4.67, -0.45, 20.29], [-0.29, -6.27, 29.26], [-1.82, -6.99, 27.13], [-0.29, -6.27, 24.82], [-1.81, -6.99, 22.55], [-0.25, -6.29, 20.29]], "relaxed_positions_A": [[-1.39, -4.01, 6.58], [-2.78, -3.21, 8.87], [0.0, -4.82, 11.12], [-1.38, -3.99, 13.36], [-2.77, -3.14, 15.62], [-2.77, -4.77, 17.78], [-2.78, -1.6, 6.58], [-4.17, -0.8, 8.87], [-1.39, -2.41, 11.12], [-2.78, -1.57, 13.38], [-4.18, -0.76, 15.7], [-4.1, -2.36, 18.12], [-4.17, -4.01, 6.58], [0.0, -3.21, 8.87], [-2.78, -4.82, 11.12], [-4.16, -3.99, 13.35], [0.04, -3.17, 15.63], [0.01, -4.79, 18.01], [0.0, -1.6, 6.58], [-1.39, -0.8, 8.87], [-4.17, -2.41, 11.12], [0.0, -1.57, 13.37], [-1.4, -0.77, 15.69], [-1.28, -2.41, 17.98], [0.0, -6.42, 6.58], [-1.39, -5.62, 8.87], [1.39, -7.23, 11.12], [0.0, -6.41, 13.37], [-1.36, -5.6, 15.62], [-1.45, -7.21, 18.14], [-2.78, -6.42, 6.58], [-4.17, -5.62, 8.87], [-2.78, 0.0, 11.12], [-2.78, -6.41, 13.37], [-4.18, -5.59, 15.61], [1.31, -7.13, 17.99], [-2.24, -1.93, 29.23], [-3.76, -2.65, 27.09], [-2.23, -1.92, 24.78], [-3.78, -2.65, 22.55], [-2.29, -1.96, 20.28], [-2.79, -4.82, 29.23], [-4.32, -5.54, 27.09], [-2.79, -4.82, 24.78], [-4.31, -5.54, 22.52], [-2.79, -4.83, 20.26], [0.27, -3.37, 29.23], [-1.26, -4.09, 27.09], [0.27, -3.37, 24.78], [-1.26, -4.09, 22.51], [0.24, -3.34, 20.27], [-4.74, -0.48, 29.23], [-0.7, -1.2, 27.09], [-4.74, -0.48, 24.78], [-0.71, -1.2, 22.52], [-4.69, -0.45, 20.29], [-0.29, -6.27, 29.23], [-1.82, -6.98, 27.09], [-0.29, -6.26, 24.78], [-1.81, -6.98, 22.55], [-0.25, -6.28, 20.28]], "largest_force_eV_per_A": 0.024}, "run_times": ["structure search with the learned potential PET-MAD and D3 (61 atoms): 112 s on 16 vCPUs (AMD EPYC).", "r²SCAN+rVV10 relaxation of a slab in our DFT code, 3 runs (25 to 61 atoms): 31 to 88 s each on 16 vCPUs (AMD EPYC, Intel Xeon).", "r²SCAN+rVV10 single point of a slab in our DFT code, 3 runs (25 to 61 atoms): 44 to 124 s each on 16 vCPUs (AMD EPYC, Intel Xeon)."]}